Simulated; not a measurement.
{"formula": "CsNpO2(CO3)", "space_group": "P6_3/mmc", "property": "orbital make-up of the electronic states", "method": {"name": "r²SCAN+U (U = 1 eV on Np), with Löwdin's projections of the states", "program": "dft", "known_error": "We haven't tested it with a U on an f shell, and without a U another choice of orbitals often changes a share by 10 to 60% of itself, and typically moves a centre by 0.1 eV, or by 0.3 for an early metal's d and 0.7 for a metal's p."}, "notes": ["The DFT code projects the states on free atoms' orbitals, made orthogonal by Löwdin's method, and our own script averages over energy, so counts and shares are approximate.", "A shell's centre is the mean energy of the middle 80% of its filled states, over all its element's atoms, and its marks are the means around their 10% and 90% points. Its count includes its share of the bonds, so a formally empty shell has one too.", "What a shell has below the lowest energy that is counted, as in the 2s bands of N, O and F, is left out, so its count can be short.", "Energies are from the valence-band top, and states are counted down to −12 eV, or −17 for Cs 5p. A shell may have gaps between its marks, so its centre is a mean and needn't be a level. Weight in a distant band can pull a mark far out, and the centre too.", "The U lowers the filled states of the shell that it acts on and raises the empty ones, so these figures depend on its size.", "In reality the 5f states of Np are much changed by spin–orbit coupling and by correlation, which are left out, so their figures are only a rough guide.", "The shares of the highest filled and the lowest empty state are means over any states that are degenerate with them. Those within 0.3 eV can differ, since a flatter band nearby can outweigh that state.", "Most metals' empty p shells aren't projected on, so their neighbours' counts and shares take in part of that weight.", "The empty d shell of Cs isn't projected on, so the other atoms' shares take in part of that weight.", "The d shell of Np is wide enough to take in part of the neighbours' states, so its weight in the filled states can be too high.", "These states are calculated without spin–orbit coupling, which would split Cs 5p.", "The remaining notes are on the crystal's structure and ground state.", "The ground state's moments on neptunium are the spins alone, without the orbital moments that spin–orbit coupling brings. The real moments on neptunium, and their order, may be quite different, or they may vanish.", "r²SCAN+U can choose the wrong magnetic order, or give one to a crystal that really has none."], "caution": "The crystal's structure or ground state is in some doubt; see the notes after the results.", "structure": {"cell": {"a": 5.136, "c": 12.129}, "sites": [["Cs", "2a", 0, 0, 0], ["Np", "2c", "1/3", "2/3", 0.25], ["C", "2d", "1/3", "2/3", 0.75], ["O", "4f", "1/3", "2/3", 0.0999], ["O", "6h", 0.811, 0.622, 0.25]], "relaxed_in": "r²SCAN+U (U = 1 eV on Np)", "starting_structure": "a guess, made by putting other elements into another crystal's structure, and relaxing or resizing it with learned potentials"}, "values": {"filled_shells": {"Cs 5p": {"electrons_per_atom": 5.9, "centre_eV": -7.26, "lower_mark_eV": -7.7, "upper_mark_eV": -6.5}, "Np 6d": {"electrons_per_atom": 1.5, "centre_eV": -4.32, "lower_mark_eV": -7.8, "upper_mark_eV": -2.9}, "Np 5f": {"electrons_per_atom": 3.9, "centre_eV": -1.25, "lower_mark_eV": -3.1, "upper_mark_eV": -0.2}, "C 2p": {"electrons_per_atom": 1.4, "centre_eV": -7.3, "lower_mark_eV": -7.9, "upper_mark_eV": -6.6}, "O 2p": {"electrons_per_atom": 4.6, "centre_eV": -3.89, "lower_mark_eV": -7.8, "upper_mark_eV": -2.5}}, "shares_within_0.3_eV_of_the_valence_band_top_percent": {"Np 5f": 96, "O 2p": 3}, "shares_within_0.3_eV_of_the_conduction_band_bottom_percent": {"Np 5f": 99, "O 2p": 1}, "shares_of_the_highest_filled_state_percent": {"Np 5f": 88, "O 2p": 11}, "shares_of_the_lowest_empty_state_percent": {"Np 5f": 99}, "other_spins_edge_below_the_valence_band_top_eV": 1.34, "other_spins_edge_above_the_conduction_band_bottom_eV": 0.27, "top_and_bottom_have_opposite_spins": false}, "ground_state": {"method": "r²SCAN+U", "program": "dft", "energy_above_hull_meV_per_atom": 0, "magnetic_order": "ferromagnetic", "kind_of_order_is_decided_in_this_method": false}, "notes_on_the_results": {"notes": ["The highest energy at which Cs 5p holds most of the states is −7.01 eV, with no empty range between that and the next filled states.", "The remaining notes are on the crystal's structure and ground state.", "The magnetic order is undecided, since the lowest states are too close to rank with confidence.", "An order of the f orbitals strains the crystal by up to 0.4% and shifts atoms by up to 0.03 Å, which is averaged out in the structure that is given.", "The electrons with a U may settle in several states, and this is the lowest that a search found in this cell."]}, "run_times": {"this_property": ["r²SCAN+U single point with density of states (16 atoms, 108 k-points, 845-point k-mesh for the density of states, spin-polarised): 1.8 min on 16 vCPUs (Intel Xeon)."]}}